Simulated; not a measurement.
{"defect": "N in place of Si", "passivant": "H", "place": "3.9 Å into the Si from interface 1, Si(001) under SiO₂", "stack": "SiO₂ on Si(001) (model 3)", "series": ["H beside an impurity on one Si site of Si (at Si85) in a stack of SiO₂ on Si(001) (model 3), by the impurity", "H beside N on the Si site of Si in a stack of SiO₂ on Si(001) (model 3), by its depth at interface 1, Si(001) under SiO₂"], "model": "The clean cell has 208 atoms and is 10.9 × 10.9 Å in the plane. It repeats 18 Å of Si and 12 Å of amorphous SiO₂, with no vacuum. In the plane the Si has r²SCAN's lattice constant (a = 5.444 Å). The film is one small, fully bonded network of about 2.2 g/cm³, which stands in for the glass. The channel's atoms with one, two and three bonds to O number 2, 5 and 2 at interface 1, and 2, 5 and 0 at interface 2. The cell is one of 48 networks that were annealed by switching bonds under a model of springs, with six H atoms on chosen sorts of site. The learned potential PET-MAD relaxed the lowest, and r²SCAN chose among eight for a low energy, a clean gap, a small field in the channel and a usual density. The cell was aged until 47 anneals and pushes with PET-MAD proposed nothing that r²SCAN put 0.01 eV lower. r²SCAN then relaxed its atoms and its period. A real interface has many local structures, and this is only one. The disorder of so small a cell leaves a built-in field of about 0.5 V/nm in the film, in HSE06, which shifts its levels with depth.", "method": "Plane-wave PAW DFT in our DFT code, with waves that fade out about a cutoff of 510 eV and end at 561, the one k-point (¼, ¼, ¼) and 0.01 eV of Gaussian smearing. The meta-GGA r²SCAN and the screened hybrid HSE06 each relaxed all the atoms, at a fixed lattice. The learned potential PET-MAD, which knows no charge, relaxed 92 starts of the bare defect and 84 with the passivant, and proposed their forms. Rough neutral single points, and then the relaxed states' orbitals, suggested which charges could be stable with the Fermi level between about -0.2 and 1.4 eV on HSE06's scale below. No charge past ±4 was tried, nor past ±2 in a cell that differs from the clean one only by an O atom or an added H. r²SCAN relaxed the likeliest forms, and any that were built by rule, with the charge +1, 0 or −1 when bare and +2, +1, 0, −1, −2 or −3 with the passivant. In each charge that the bare defect or the passivated one held, it also relaxed any new form among the lowest two that another learned potential found from those forms and 32 or more distortions. For the bare and the passivated defect that search had two rounds, whose starts and forms are counted together, repeats included. The second had more and other distortions, and handed up to twice as many forms to r²SCAN. HSE06 relaxed the lowest of them, and further starts. Each charge's lowest state was then solved again with a free spin and a search for lower electronic states. A charge counts only if it stays at the defect, and its periodic images are removed by this study's own solution of Komsa and Pasquarello's model for layered dielectrics. The single points are only of the charges that HSE06 holds. So small a cell can't show a shallow level. A layer's band edges are calculated apart, in the same functional on a k-mesh, and lined up by the potential at its inner atoms. They are the bulk material's, and lack a thin layer's confinement, though a monolayer's are those of the lone sheet. A crystal's have r²SCAN's shift from spin–orbit coupling, which nothing else has, and a glass's lie in the tails of its bands. No energy has vibrations or temperature.", "known_errors": "Against 10 measured activation energies of H₂'s reaction with dangling bonds and of the H's loss, with zero-point terms, HSE06 was 0.35 eV off on average (16% of their size). That missed our marks, but beat predicting no change between like cases. The others' mean misses were: HISS 0.36 eV (17%), r²SCAN 0.39 eV (18%). At the Si and Ge of a channel, its barriers counted from H₂ in the gas were on average 0.33 eV too low (21%), and its energies to free an H atom 0.48 eV too high (18%). Some of the measured barriers count from H₂ dissolved in the oxide, which could move that first error by 0.1 eV (6%) either way. Those are all in Si, SiGe, SiC or SiO₂, and no other material's, passivant's or step's energy was checked. r²SCAN's anharmonic X–H stretches were on average 2.6% from 12 measured ones, some of them on free surfaces. That failed our check, as it did no better between like cases than predicting no change. Against 10 measured levels of dangling bonds at Si and SiC under SiO₂, HSE06 was 0.58 eV off on average (28% of the gap). That failed our check, as it did no better between like cases than predicting no change. On Si its +1/0 levels were on average 0.31 eV too low (28%), and its 0/−1 levels 0.13 eV too high (12%). On SiC those of a C adatom over a second-layer C, which may not be the measured centre, were 2.01 eV too high (62%). Against 46 measured levels of main-group defects in bulk crystals, placed in the middle of such stacks' channels, HSE06 gave a value for 43, and was 0.13 eV off on average (7% of the gap). That missed our marks, but beat predicting no change between like cases. Against 24 measured levels of transition metals placed likewise, HSE06 was 0.18 eV off on average (13% of the gap). That passed our check. Against 9 measured levels in insulators, which are less surely assigned, HSE06 gave a value for 7, and was 0.54 eV off on average (8% of the insulator's calculated gap), mostly too low. That missed our marks, but beat predicting no change between like cases. Against 36 measured valence offsets at insulators, HSE06 was 0.73 eV off on average (36% of their size), mostly too low. That missed our marks, but beat predicting no change between like cases. HSE06's isotropic hyperfine couplings were a median of 22% from 9 measured ones. That missed our marks, but beat predicting no change between like cases. This stack's HSE06 barrier for holes from Si into amorphous SiO₂, as a mean over its interfaces, is 0.69 eV (15%) under the median of 4 laboratories' measurements. This stack's HSE06 barrier for electrons from the valence edge of Si into amorphous SiO₂, as a mean over its interfaces, is 0.55 eV (13%) under the median of 2 laboratories' measurements. A 4×4 k-mesh moved r²SCAN's formation energies of seven defects by up to 0.03 eV (about 1%) in a stack on Si that is 12 Å wide, and a Si vacancy's by 0.18 eV (about 5%) in one of 11 Å. The search for forms had one round unless the method says two, and it can miss a lower one, above all in a glass. After one round, a harder search put some charge over 0.1 eV lower in r²SCAN in 18 of 70 random defects, by 0.55 eV on average (19% of those formation energies) and up to 1.3. After two, a third round did so in 8 of 50 others, by 0.47 eV on average (23% of those formation energies) and up to 1.0. A state with fewer than two unpaired electrons had our DFT code's light search for lower electronic states, and its standard one lowered none of 180 such states. In 139 defects, VASP's r²SCAN levels on the same structures differed by 0.02 eV on average (0.8% of the first layer's HSE06 gap). In 73 cases drawn at random, a wider search from another seed found a passivated form over 0.1 eV lower in r²SCAN for 21, by up to 3.44 eV (74% of its binding energy). In 69 cases, VASP's r²SCAN binding energy on the same structures differed by 0.03 eV on average (0.5%).", "notes": ["The lone interstitial: In HSE06's charge +1 it brings the new bonds Si55–H209 and Si64–H209. In HSE06's charge −1 it brings the new bond Si64–H209.", "Bare: At a level outside the gap of Si, one of the two charges would in time give its carrier to those bands. It stays at the defect here, since this thin cell's gap is wider or its own atoms hold it.", "With the passivant: None of the other charges that were tried gave HSE06 a deep level in that range. This cell can't show a shallow level."], "conventions": "Edges, levels and orbitals count from each functional's own valence edge of Si, where that layer comes nearest to the bare defect, though a lone interstitial inside that layer counts from the edge at its own place. A built-in field makes that edge vary with depth, which moves any energy that changes the charge. A binding energy is what it takes to remove the passivant, and a reaction energy is negative where passivation gives energy off. An energy at an edge or at mid-gap has the Fermi level there in Si, and each defect in its lowest held charge. Atoms keep their numbers in the clean stack, added ones follow those, and z runs across the layers. Each near atom is at its periodic image nearest the defect, so a bond may cross the cell's edge. An IAO charge is an atom's charge in our DFT code's intrinsic atomic orbitals.", "band_edges_eV": {"HSE06": {"Si": {"valence": 0.0, "conduction": 1.13}, "amorphous SiO₂": {"valence": -3.42, "conduction": 4.05}}, "HISS": {"Si": {"valence": 0.0, "conduction": 1.41}, "amorphous SiO₂": {"valence": -3.92, "conduction": 4.63}}, "TASK": {"Si": {"valence": 0.0, "conduction": 1.0}, "amorphous SiO₂": {"valence": -3.23, "conduction": 5.27}}, "r²SCAN": {"Si": {"valence": 0.0, "conduction": 0.76}, "amorphous SiO₂": {"valence": -2.84, "conduction": 3.52}}, "G₀W₀ from HSE06, in the bulk crystal, on HSE06's scale, with no like correction to the defect's levels": {"known_error": "G₀W₀'s edges aren't shown to be better than the hybrids'. It has no vertex terms or vibrations, its gap of Si is 1.41 eV, or 26% over the 1.12 measured at room temperature, and a start from r²SCAN made seven crystals' gaps 6 to 15% narrower.", "Si": {"valence": -0.55, "conduction": 0.86}}}, "binding_energy_eV": {"against a free H atom": {"with both in charge 0": {"HSE06": 3.26, "HISS": 3.33, "r²SCAN": 3.27}, "at the valence edge": {"HSE06": 3.26, "HISS": 3.28, "r²SCAN": 3.27}, "at mid-gap": {"HSE06": 3.26, "HISS": 3.33, "r²SCAN": 3.27}, "at the conduction edge": {"HSE06": 2.81, "HISS": 2.94, "r²SCAN": 2.95}}, "against interstitial H, as found at one place 8.3 Å into the Si": {"at the valence edge, where HSE06 gives that the charge +1": {"HSE06": 1.88, "r²SCAN": 2.0}, "at mid-gap, where HSE06 gives that the charge +1": {"HSE06": 2.44, "r²SCAN": 2.38}, "at the conduction edge, where HSE06 gives that the charge −1": {"HSE06": 1.82, "r²SCAN": 2.01}}}, "reaction_energy_at_mid-gap_eV": {"exchanging atoms with H₂ molecules": {"HSE06": -0.99, "HISS": -1.07, "r²SCAN": -0.93}}, "effect on the gap of Si": {"bare, it has a deep level in the gap; with the passivant, it is neutral across the gap": ["HSE06", "HISS", "r²SCAN"]}, "lowest_held_charges_as_the_Fermi_level_rises_through_that_gap": {"bare": {"HSE06": ["0", "−1"], "HISS": ["+1", "0", "−1"], "TASK": ["0", "−1"], "r²SCAN": ["0", "−1"]}, "passivated": {"HSE06": ["0"], "HISS": ["0"], "r²SCAN": ["0"]}}, "charge_transition_levels_eV": {"bare": {"+1/0": {"HSE06": -0.03, "HISS": 0.05, "TASK": -0.37, "r²SCAN": -0.29}, "0/−1": {"HSE06": 0.68, "HISS": 1.01, "TASK": 0.51, "r²SCAN": 0.45}}, "passivated": "No deep level was found."}, "agreement_of_the_functionals": {"spread_of_the_binding_energy_at_mid-gap": "0.07 eV, or 2% of HSE06's binding energy", "all_give_the_reaction_with_the_elements_one_sign": true, "all_give_one_effect_on_the_gap": true}, "bare_at_mid-gap_in_HSE06": [{"charge": "0", "net_spin_moment_mu_B": 1, "atoms": [{"atom": "N209", "bonds_angstrom": {"Si94": 1.827, "Si80": 1.833, "Si77": 1.834}, "bond_angles_degrees": [115.1, 116.4, 121.1], "iao_charge": -0.96}, {"atom": "Si95", "bonds_angstrom": {"Si98": 2.27, "Si84": 2.326, "Si103": 2.341}, "bond_angles_degrees": [100.0, 110.7, 122.7], "iao_charge": -0.12, "iao_charge_in_the_clean_stack": -0.11}], "new_bonds_angstrom": {"Si77–N209": 1.83, "Si80–N209": 1.83, "Si94–N209": 1.83}, "largest_move_of_a_host_atom_angstrom": {"within 5 Å": 0.49, "beyond": 0.21}, "hirshfeld_spins": {"Si95": 0.54}, "hyperfine_couplings_MHz": [{"atom": "Si95", "isotope": "Si-29", "isotropic": -278.9, "principal_values": [-414.9, -211.7, -210.0]}, {"atom": "Si105", "isotope": "Si-29", "isotropic": -61.6, "principal_values": [-70.7, -57.3, -56.7]}, {"atom": "Si92", "isotope": "Si-29", "isotropic": -41.1, "principal_values": [-50.3, -37.4, -35.6]}, {"atom": "N209", "isotope": "N-14", "isotropic": 18.4, "principal_values": [17.0, 17.0, 21.2]}], "localised_orbitals": [{"eV": 1.08, "spin": "down", "filling": 0.0, "share_on_the_near_atoms": 0.55, "largest_shares": {"Si95": 0.35}}], "included_correction_for_periodic_images_eV": 0.0}], "passivated_in_HSE06": [{"charge": "0", "net_spin_moment_mu_B": 0, "atoms": [{"atom": "N209", "bonds_angstrom": {"Si94": 1.82, "Si77": 1.826, "Si80": 1.828}, "bond_angles_degrees": [116.1, 117.3, 122.3], "iao_charge": -0.97}, {"atom": "H210", "bonds_angstrom": {"Si95": 1.482}, "iao_charge": -0.07}], "new_bonds_angstrom": {"Si77–N209": 1.83, "Si80–N209": 1.83, "Si94–N209": 1.82, "Si95–H210": 1.48}, "largest_move_of_a_host_atom_angstrom": {"within 5 Å": 0.52, "beyond": 0.22}, "included_correction_for_periodic_images_eV": 0.0, "near_atoms_angstrom": {"H210": [-0.35, 0.72, 0.79], "N209": [0.35, -0.72, -0.79], "Si80": [1.22, 0.69, -1.57], "Si94": [1.28, -1.68, 0.45], "Si77": [-1.05, -1.57, -1.58], "Si95": [-1.36, 1.65, 1.34], "Si88": [2.55, 2.28, -0.27], "Si102": [2.93, -0.74, 1.9], "Si71": [0.0, 2.26, -2.96], "Si84": [-2.7, 2.55, -0.34], "Si98": [-2.87, 0.34, 2.4], "Si66": [-2.56, -0.32, -2.97], "Si103": [-0.1, 2.97, 2.81], "Si70": [2.74, -0.37, -3.05], "Si96": [1.24, 3.81, 1.05], "Si86": [2.69, -3.15, -0.64], "O203": [-2.07, -0.32, 3.66], "Si69": [-0.02, -3.08, -3.09], "O152": [0.49, 0.2, 4.34]}}], "hydrogen's_vibrations_in_r²SCAN": {"charge": "0", "stretches_with_only_that_bond's_atoms_moving_per_cm": [{"bond": "Si95–H210", "length_angstrom": 1.484, "with_H": {"harmonic": 2215, "anharmonic_fundamental": 2143}, "with_D": {"harmonic": 1593, "anharmonic_fundamental": 1556}}], "harmonic_modes_of_its_H_with_all_other_atoms_held_per_cm": [551, 609, 2182], "their_zero_point_energy_eV": {"H": 0.207, "D": 0.147}}, "higher_forms_with_the_passivant": {"charge 0": {"r²SCAN": [{"eV_higher": 0.57, "net_spin_moment_mu_B": 0, "new_bonds_angstrom": {"Si77–N209": 1.86, "Si80–N209": 1.82, "Si94–H210": 1.48, "Si95–N209": 1.84}}, {"eV_higher": 0.6, "net_spin_moment_mu_B": 0, "new_bonds_angstrom": {"Si77–N209": 1.96, "Si80–N209": 1.97, "Si94–N209": 1.93, "N209–H210": 1.09}}, {"eV_higher": 0.68, "net_spin_moment_mu_B": 0, "new_bonds_angstrom": {"Si66–N209": 1.82, "Si77–Si80": 2.52, "Si77–Si94": 2.44, "Si77–N209": 1.8, "Si82–N209": 1.83, "Si95–H210": 1.49}, "broken_bonds_angstrom": {"Si66–Si77": 3.01, "Si77–Si82": 3.12}}]}}, "charges_tried_and_not_held_with_the_passivant": {"r²SCAN": {"−3": "an electron lay in the stack's own empty states, wholly or in part"}}, "run_times": ["r²SCAN relaxation in our DFT code, 97 runs (208 to 209 atoms): 37 to 1,238 s each on 16 vCPUs (AMD EPYC, Intel Xeon, Intel Xeon 6975P-C).", "search of the defect's forms with the learned potential PET-MAD, 6 runs (208 to 209 atoms): 206 to 666 s each on 16 vCPUs (AMD EPYC, Intel Xeon).", "r²SCAN single point with a search for lower states in our DFT code, 10 runs (208 to 209 atoms): 67 to 1,209 s each on 16 vCPUs (AMD EPYC, Intel Xeon, Intel Xeon Platinum 8259CL).", "r²SCAN rough single points on the proposed forms in our DFT code, 19 runs (208 to 209 atoms): 26 to 151 s each on 16 vCPUs (AMD EPYC, Intel Xeon).", "relaxations with a learned potential, and not DFT, 18 runs (208 to 209 atoms): 4 to 12 s each on one shared H100.", "HSE06 relaxation in our DFT code (208 atoms): 17 s on one H200.", "HSE06 single point with a search for lower states in our DFT code (208 atoms): 27 s on one H200.", "HSE06 relaxation in our DFT code, 5 runs (208 atoms): 14 to 18 s each on one H100.", "HSE06 single point with a search for lower states in our DFT code, 7 runs (208 to 209 atoms): 660 to 1,941 s each on 16 vCPUs (AMD EPYC, Intel Xeon).", "HISS single point with a search for lower states in our DFT code, 4 runs (208 to 209 atoms): 791 to 2,010 s each on 16 vCPUs (AMD EPYC, Intel Xeon).", "HISS single point with a search for lower states in our DFT code (208 atoms): 50 s on one H200.", "TASK single point with a search for lower states in our DFT code, 4 runs (208 atoms): 72 to 227 s each on 16 vCPUs (AMD EPYC, Intel Xeon).", "HSE06 relaxation in our DFT code, 8 runs (209 atoms): 317 to 896 s each on 16 vCPUs (AMD EPYC, Intel Xeon, Intel Xeon 6975P-C, Intel Xeon Platinum 8488C).", "r²SCAN displacements of hydrogen in our DFT code (209 atoms): 328 s on 16 vCPUs (AMD EPYC)."]}